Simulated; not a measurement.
{"material": "amorphous TiO₂", "defect": "interstitial Fe", "method": "These results are calculated by density functional theory, in the hybrid HSE06 unless a key names another functional. The film is modelled by 6 periodic cells, with no surface, which were chosen from 8 for a low energy and a wide gap. First the learned potential PET-MAD-S 1.6 quenched them from the melt at about 50 K/ps, with springs to keep hot anions from pairing. r²SCAN then aged each by keeping whichever of over 100 local disturbances lowered it, and r²SCAN+rVV10 relaxed it to zero stress. Plain r²SCAN then relaxed its atoms once more. Each site is a random hollow of a cell. The film only relaxes about the defect, and isn't melted or annealed with it, so an impurity that was there during growth may be bonded otherwise. The search can move the defect by a bond or more, and to another place at each charge. Our plane-wave PAW DFT code relaxed each charge at fixed volume and spin, first in r²SCAN (500 eV) from distorted starts and from the neighbouring charges' structures, and then in HSE06 (450 eV) from the best of those, at Γ. Spin–orbit coupling and zero-point motion are left out. Charged cells have Kumagai and Oba's correction, and vertical levels that of Gake et al., both in our own code, with the film's dielectric constants from perturbation theory in r²SCAN, at Γ in one to three of its cells.", "known_error": "In our tests, mostly on vacancies, H and main-group guests in oxides and nitrides, a site's thermodynamic level in HSE06 moved by 0.05 eV in VASP at the same structures (root mean square), by 0.2 in a cell four times as large, and by 0.2 with 60% more starts, which moved a mean of six sites by 0.1. Most hardly moved, and a few by 1 eV or more. Those starts moved HSE06's vertical levels by 0.4 eV, and formation energies in both HSE06 and r²SCAN by 0.2, apart from two sites in Si₃N₄. Where we compared them, HSE06's gaps of such cells lay from about 1.5 eV under measured ones (SiO₂ and AlN) to about 1 over (Nb₂O₅), so whether a level near an edge is in a real film's gap isn't settled.", "check_against_measurements": "In HSE06, eleven vertical levels in amorphous oxides were 0.9 eV from measured absorption, photoemission and detrapping energies (root mean square), which misses our bar of 0.6, though an absorption also has the attraction that these leave out. The error in a change was 1.2 eV, against 2.1 for predicting none. HSE06's thermodynamic levels in two silicate glasses failed against redox potentials in melts: under 80% of pairs were in order, and changes were worse than predicting none. A melt compensates each charge and these cells don't, and the errors follow the defect's charge, by about 1 eV for each unit.", "definitions": "A level is the Fermi level at which two relaxed charges are equal in energy, whatever barrier lies between them. A vertical level keeps the atoms of its first charge, and has no attraction between electron and hole. Each method's edges are its own highest filled and lowest empty levels of the same cell with nothing added. They can be tail states, and they and the film's own traps can lie on the miscoordinated atoms that a fast quench leaves. U is the level at which a charge gains an electron less that at which it loses one. It is given only at sites where every carrier is on or beside the defect, and the spin on the Fe changes in both steps with no bond between anions made or broken, so its mean needn't be the difference of the mean levels. A carrier counts as spread if under about half of it lies in a sphere of 15 atoms' volume. So small a cell can't hold a shallow, hydrogen-like state. A state with no unpaired electron is spin-restricted. Each method has its own state of each charge, which is the lowest that it found, except that one with a spread carrier has to be 0.7 eV lower to count, and one with a carrier trapped elsewhere 0.5 eV. Charges that weren't tried can be lower, as the film itself can trap further carriers. A bond is any contact within 0.45 Å of the covalent radii's sum that no third atom bridges at over 80°. Formation energies have the Fermi level at the method's own valence edge, and exchange atoms with bcc Fe. They leave out what the glass itself gained, where undoing the defect shows a gain. If the Fe held all the change, its formal valence would be the charge. An atom's spin or share is that in its Voronoi cell.", "charges_tried": ["+4", "+3", "+2", "+1", "0"], "site": "3 of 6", "place_angstrom": [6.2, 5.64, 0.68], "the_host_cells_atoms_by_number_of_bonds_in_r2scan": {"O": {"2": 15, "3": 51, "4": 6}, "Ti": {"5": 11, "6": 23, "7": 2}}, "structure_before_relaxing_made_from_the_r2scan_host": {"lattice_angstrom": [[10.487, 0.106, 0.014], [0.114, 10.981, 0.241], [0.017, 0.239, 10.713]], "positions_angstrom": {"O1": [6.76, 10.45, 10.22], "O2": [5.53, 4.83, 2.28], "O3": [4.77, 5.55, 10.15], "O4": [4.25, 8.07, 8.54], "O5": [6.57, 1.28, 1.33], "O6": [2.35, 3.66, 6.35], "O7": [2.44, 10.53, 4.53], "O8": [7.01, 5.62, 9.1], "O9": [0.89, 9.74, 0.11], "O10": [2.96, 9.18, 2.09], "O11": [5.14, 6.14, 7.32], "O12": [2.54, 11.28, 7.85], "O13": [1.26, 11.02, 2.43], "O14": [10.51, 5.24, 1.99], "O15": [5.25, 8.4, 5.93], "O16": [8.03, 5.24, 6.68], "O17": [10.33, 3.77, 10.89], "O18": [1.51, 1.32, -0.18], "O19": [10.34, 4.93, 7.31], "O20": [3.52, 6.74, 1.22], "O21": [10.3, 7.32, 6.8], "O22": [0.78, 2.41, 7.95], "O23": [7.03, 9.34, 4.1], "O24": [3.74, 6.77, 4.85], "O25": [6.07, 3.58, 7.82], "O26": [4.7, 3.18, 0.64], "O27": [0.74, 2.7, 3.22], "O28": [9.84, 6.08, 9.46], "O29": [2.83, 9.12, 6.83], "O30": [0.33, 7.08, 0.6], "O31": [8.21, 10.33, 1.95], "O32": [8.21, 3.77, 2.57], "O33": [4.35, 1.87, 6.59], "O34": [9.52, 1.55, 1.7], "O35": [2.28, 6.34, 6.64], "O36": [9.49, 0.78, 10.05], "O37": [1.32, 7.17, 3.48], "O38": [3.7, 0.89, 0.93], "O39": [1.83, 5.41, 9.43], "O40": [3.73, 10.24, 10.18], "O41": [3.15, 4.97, 3.31], "O42": [10.23, 10.97, 6.58], "O43": [1.46, 1.49, 5.5], "O44": [0.58, 9.13, 5.17], "O45": [6.75, 1.93, 5.93], "O46": [3.51, 2.12, 3.72], "O47": [2.32, 4.02, 0.86], "O48": [6.95, 8.31, 8.52], "O49": [8.75, 9.08, 10.48], "O50": [0.47, 4.95, 4.96], "O51": [6.54, 6.06, 4.81], "O52": [5.69, 9.83, 1.75], "O53": [7.14, 3.56, 0.11], "O54": [5.52, 7.39, 3.0], "O55": [8.14, 7.61, 2.1], "O56": [1.34, 7.93, 8.83], "O57": [5.59, 1.83, 9.49], "O58": [9.43, 2.62, 5.8], "O59": [5.1, 4.12, 5.14], "O60": [5.49, 11.17, 4.68], "O61": [5.88, 7.73, 0.26], "O62": [5.42, 10.62, 7.65], "O63": [3.34, 3.02, 9.01], "O64": [6.24, 2.22, 3.41], "O65": [7.73, 0.83, 7.91], "O66": [9.6, 9.26, 8.29], "O67": [8.37, 7.79, 5.57], "O68": [8.86, 3.25, 8.81], "O69": [8.22, 0.63, 4.18], "O70": [10.38, 9.05, 2.5], "O71": [9.11, 6.4, 3.88], "O72": [7.87, 10.01, 6.6], "Ti73": [10.1, 7.09, 2.41], "Ti74": [6.88, 0.27, 3.06], "Ti75": [0.61, 5.41, 10.81], "Ti76": [2.98, 2.71, 10.76], "Ti77": [8.49, 1.1, 5.98], "Ti78": [5.48, 0.38, 0.22], "Ti79": [4.95, 5.67, 3.89], "Ti80": [7.42, 7.51, 3.91], "Ti81": [9.43, 6.11, 5.74], "Ti82": [3.8, 7.49, 6.71], "Ti83": [4.58, 8.16, 1.65], "Ti84": [1.9, 1.37, 3.67], "Ti85": [1.07, 6.27, 8.04], "Ti86": [3.83, 9.94, 8.34], "Ti87": [7.85, 9.9, 8.75], "Ti88": [0.51, 3.39, 6.18], "Ti89": [2.47, 10.56, 0.81], "Ti90": [1.44, 9.22, 3.44], "Ti91": [6.04, 1.59, 7.64], "Ti92": [1.59, 10.61, 6.23], "Ti93": [5.01, 2.14, 4.78], "Ti94": [0.11, 8.61, 9.93], "Ti95": [6.15, 4.94, 6.49], "Ti96": [5.8, 7.1, 9.22], "Ti97": [2.7, 2.28, 7.46], "Ti98": [3.92, 4.97, 1.14], "Ti99": [9.79, -0.08, 1.13], "Ti100": [6.17, 9.84, 5.77], "Ti101": [9.58, 9.05, 6.4], "Ti102": [9.91, 3.35, 2.09], "Ti103": [5.78, 3.96, 9.72], "Ti104": [6.61, 3.27, 1.87], "Ti105": [2.11, 5.84, 4.5], "Ti106": [8.69, 4.97, 8.52], "Ti107": [7.34, 8.94, 0.95], "Ti108": [10.29, 2.3, 9.58], "Fe109": [6.2, 5.64, 0.68]}}, "gap_in_hse06_ev": 4.27, "gap_in_r2scan_ev": 3.01, "levels": [{"charges": "+4/+3", "above_valence_edge_in_hse06_ev": 0.71, "below_conduction_edge_in_hse06_ev": 3.56, "above_valence_edge_in_r2scan_ev": 0.73}, {"charges": "+3/+2", "above_valence_edge_in_hse06_ev": 2.03, "below_conduction_edge_in_hse06_ev": 2.23, "above_valence_edge_in_r2scan_ev": 1.53}, {"charges": "+2/+1", "above_valence_edge_in_hse06_ev": 3.53, "below_conduction_edge_in_hse06_ev": 0.74, "above_valence_edge_in_r2scan_ev": 2.63, "notes_on_hse06": ["Here the spin changes on the atoms beside the Fe, and hardly on the Fe itself."]}, {"charges": "+1/0", "above_valence_edge_in_hse06_ev": 3.7, "below_conduction_edge_in_hse06_ev": 0.57, "above_valence_edge_in_r2scan_ev": 2.89, "notes_on_hse06": ["Here a carrier lies mainly on the film's atoms beyond the defect's first neighbours at charge 0, in a trap that the film has anyway or that the defect made."]}], "vertical_levels": [{"from_charge": "+4", "to_charge": "+3", "above_valence_edge_in_hse06_ev": 2.18, "below_conduction_edge_in_hse06_ev": 2.09}, {"from_charge": "+3", "to_charge": "+2", "above_valence_edge_in_hse06_ev": 3.09, "below_conduction_edge_in_hse06_ev": 1.18}, {"from_charge": "+2", "to_charge": "+3", "above_valence_edge_in_hse06_ev": 0.86, "below_conduction_edge_in_hse06_ev": 3.41}, {"from_charge": "+1", "to_charge": "+2", "above_valence_edge_in_hse06_ev": 2.27, "below_conduction_edge_in_hse06_ev": 2.0}], "u_by_charge_in_hse06_ev": {"+3": 1.32}, "states_in_hse06": [{"charge": "+4", "unpaired_electrons": 4, "carriers": "on or beside the defect", "lowest_of_the_charges_tried_at_fermi_levels": "below 0.71 eV", "formation_energy_in_r2scan_ev": -6.39, "correction_included_in_hse06_ev": 1.48, "bonds_of_the_added_Fe": "O at 1.78, O at 1.80, O at 1.84, O at 1.91, O at 1.98 Å", "atoms_with_most_spin": [{"atom": "Fe109", "spin": 3.46}, {"atom": "O3", "spin": 0.24, "from_the_added_atom_angstrom": 2.0, "bonds": "Ti at 1.84, Fe at 1.98, Ti at 2.23, Ti at 2.56 Å"}], "other_minima": [{"uncorrected_energy_over_this_in_hse06_ev": -0.1, "unpaired_electrons": 4, "carriers": "some trapped elsewhere in the film"}], "unpaired_electrons_tried_in_either_method": [0, 2, 4], "starts": {"HSE06": 2, "r²SCAN": 24}, "largest_force_ev_per_angstrom": 0.038, "relaxed_positions_of_atoms_that_moved_over_0.15_angstrom": {"O2": [5.75, 5.11, 1.91], "O4": [4.29, 8.24, 8.45], "O5": [6.26, 1.22, 1.62], "O6": [2.33, 3.55, 6.5], "O8": [7.36, 6.1, 9.47], "O9": [0.94, 9.63, 0.01], "O11": [5.38, 6.37, 7.38], "O13": [1.16, 10.87, 2.26], "O14": [10.28, 5.17, 1.88], "O15": [5.25, 8.49, 5.79], "O16": [8.03, 5.35, 6.94], "O17": [10.3, 3.9, 10.66], "O24": [3.93, 6.53, 4.91], "O25": [6.02, 3.68, 7.99], "O26": [4.52, 3.17, 0.82], "O27": [0.74, 2.54, 2.81], "O28": [10.01, 6.32, 9.38], "O30": [0.52, 7.02, 0.65], "O32": [8.16, 3.3, 2.36], "O33": [4.33, 1.99, 6.72], "O34": [9.66, 1.51, 0.92], "O36": [9.42, 0.48, 9.66], "O38": [3.56, 0.85, 1.05], "O40": [3.88, 10.41, 10.15], "O41": [3.33, 4.97, 3.17], "O43": [1.24, 1.5, 5.33], "O46": [3.43, 2.11, 3.91], "O48": [7.01, 8.7, 8.52], "O49": [8.93, 9.14, 10.64], "O50": [0.6, 4.89, 5.03], "O51": [6.67, 5.86, 4.81], "O52": [5.69, 9.64, 1.66], "O53": [6.86, 3.83, 0.07], "O59": [4.91, 4.23, 5.52], "O60": [5.66, 11.39, 4.6], "O61": [6.08, 7.44, 0.29], "O62": [5.35, 10.72, 7.51], "O63": [3.41, 3.05, 9.24], "O64": [5.72, 3.34, 3.53], "O69": [8.22, 0.82, 4.06], "O70": [10.37, 8.91, 2.46], "O72": [7.88, 10.11, 6.41], "Ti74": [7.01, 0.05, 3.06], "Ti76": [2.79, 2.64, 10.96], "Ti78": [5.33, 0.21, 0.19], "Ti79": [5.12, 5.34, 3.91], "Ti82": [3.86, 7.59, 6.61], "Ti83": [4.59, 8.06, 1.8], "Ti86": [3.8, 10.06, 8.24], "Ti87": [8.21, 10.3, 8.97], "Ti93": [4.93, 2.27, 4.9], "Ti94": [0.18, 8.4, 9.87], "Ti96": [5.94, 7.48, 8.95], "Ti97": [2.63, 2.29, 7.68], "Ti98": [3.75, 4.98, 1.3], "Ti99": [9.85, -0.3, 0.87], "Ti102": [9.88, 3.24, 1.81], "Ti103": [5.24, 3.72, 9.69], "Ti104": [6.45, 3.08, 1.88], "Ti106": [8.84, 4.99, 8.61], "Ti108": [10.13, 2.2, 9.61], "Fe109": [6.53, 5.58, 0.31]}}, {"charge": "+3", "unpaired_electrons": 5, "carriers": "on or beside the defect", "lowest_of_the_charges_tried_at_fermi_levels": "above 0.71 eV and below 2.03 eV", "formation_energy_in_r2scan_ev": -5.66, "correction_included_in_hse06_ev": 0.92, "bonds_of_the_added_Fe": "O at 1.81, O at 1.90, O at 1.92, O at 1.94 Å", "atoms_with_most_spin": [{"atom": "Fe109", "spin": 4.2}, {"atom": "O32", "spin": 0.21, "from_the_added_atom_angstrom": 1.8, "bonds": "Fe at 1.81, Ti at 1.94, Ti at 2.03 Å"}, {"atom": "O14", "spin": 0.2, "from_the_added_atom_angstrom": 1.9, "bonds": "Fe at 1.90, Ti at 2.04, Ti at 2.07, Ti at 2.15 Å"}, {"atom": "O71", "spin": 0.16, "from_the_added_atom_angstrom": 1.9, "bonds": "Fe at 1.94, Ti at 2.00, Ti at 2.06, Ti at 2.15 Å"}], "other_minima": [{"uncorrected_energy_over_this_in_hse06_ev": 0.09, "unpaired_electrons": 5}, {"uncorrected_energy_over_this_in_hse06_ev": 0.6, "unpaired_electrons": 3}], "unpaired_electrons_tried_in_either_method": [1, 3, 5], "starts": {"HSE06": 3, "r²SCAN": 21}, "largest_force_ev_per_angstrom": 0.02, "relaxed_positions_of_atoms_that_moved_over_0.15_angstrom": {"O5": [6.43, 1.18, 1.34], "O6": [2.34, 3.74, 6.17], "O14": [10.13, 5.24, 1.88], "O24": [3.78, 6.57, 5.06], "O27": [0.79, 2.7, 3.07], "O30": [0.61, 6.99, 0.67], "O34": [9.35, 1.42, 1.84], "O35": [2.34, 6.31, 6.84], "O37": [1.52, 7.31, 3.5], "O41": [3.19, 4.85, 3.52], "O54": [5.31, 7.44, 3.11], "O55": [7.72, 7.37, 2.09], "Ti73": [10.61, 7.15, 2.53], "Ti80": [7.32, 7.63, 3.98], "Ti99": [9.71, -0.21, 1.15], "Ti102": [9.87, 3.11, 2.04], "Ti104": [6.35, 3.1, 1.76], "Ti105": [2.34, 5.26, 5.04], "Fe109": [8.3, 5.56, 2.31]}}, {"charge": "+2", "unpaired_electrons": 4, "carriers": "on or beside the defect", "lowest_of_the_charges_tried_at_fermi_levels": "above 2.03 eV and below 3.53 eV", "formation_energy_in_r2scan_ev": -4.14, "correction_included_in_hse06_ev": 0.54, "bonds_of_the_added_Fe": "O at 1.88, O at 1.92, O at 2.18, O at 2.19 Å", "atoms_with_most_spin": [{"atom": "Fe109", "spin": 3.67}], "unpaired_electrons_tried_in_either_method": [0, 2, 4], "starts": {"HSE06": 4, "r²SCAN": 24}, "largest_force_ev_per_angstrom": 0.023, "relaxed_positions_of_atoms_that_moved_over_0.15_angstrom": {"O6": [2.35, 3.75, 6.14], "O14": [10.29, 5.2, 1.95], "O24": [3.77, 6.57, 5.06], "O30": [0.47, 7.03, 0.66], "O34": [9.42, 1.45, 1.86], "O35": [2.32, 6.31, 6.84], "O37": [1.49, 7.28, 3.51], "O41": [3.21, 4.85, 3.5], "O54": [5.34, 7.42, 3.08], "O55": [7.78, 7.48, 2.06], "Ti73": [10.54, 7.1, 2.56], "Ti102": [9.9, 3.19, 2.07], "Ti104": [6.42, 3.11, 1.77], "Ti105": [2.33, 5.27, 5.02], "Fe109": [8.14, 5.59, 2.08]}}, {"charge": "+1", "unpaired_electrons": 3, "carriers": "on or beside the defect", "lowest_of_the_charges_tried_at_fermi_levels": "above 3.53 eV and below 3.70 eV", "formation_energy_in_r2scan_ev": -1.51, "correction_included_in_hse06_ev": 0.28, "bonds_of_the_added_Fe": "O at 1.89, O at 1.97, O at 2.13, O at 2.16 Å", "atoms_with_most_spin": [{"atom": "Fe109", "spin": 3.59}, {"atom": "Ti73", "spin": -0.76, "from_the_added_atom_angstrom": 2.6, "bonds": "O at 1.92, O at 1.99, O at 2.04, O at 2.05, O at 2.10, O at 2.24 Å"}], "other_minima": [{"uncorrected_energy_over_this_in_hse06_ev": -0.03, "unpaired_electrons": 5, "carriers": "some trapped elsewhere in the film"}, {"uncorrected_energy_over_this_in_hse06_ev": 0.07, "unpaired_electrons": 5, "carriers": "some trapped elsewhere in the film"}, {"uncorrected_energy_over_this_in_hse06_ev": 0.43, "unpaired_electrons": 3, "carriers": "some trapped elsewhere in the film"}], "unpaired_electrons_tried_in_either_method": [1, 3, 5], "starts": {"HSE06": 6, "r²SCAN": 26}, "largest_force_ev_per_angstrom": 0.022, "relaxed_positions_of_atoms_that_moved_over_0.15_angstrom": {"O14": [10.26, 5.16, 1.9], "O28": [9.73, 5.99, 9.55], "O32": [8.12, 3.7, 2.42], "O34": [9.44, 1.44, 1.85], "O55": [8.0, 7.51, 2.06], "Ti104": [6.4, 3.09, 1.77], "Fe109": [8.14, 5.55, 2.06]}}, {"charge": "0", "unpaired_electrons": 2, "carriers": "some trapped elsewhere in the film", "lowest_of_the_charges_tried_at_fermi_levels": "above 3.70 eV", "formation_energy_in_r2scan_ev": 1.38, "bonds_of_the_added_Fe": "O at 1.90, O at 1.95, O at 2.14, O at 2.21 Å", "atoms_with_most_spin": [{"atom": "Fe109", "spin": 3.58}, {"atom": "Ti73", "spin": -0.8, "from_the_added_atom_angstrom": 2.7, "bonds": "O at 1.93, O at 2.01, O at 2.04, O at 2.06, O at 2.10, O at 2.20 Å"}, {"atom": "Ti80", "spin": -0.71, "from_the_added_atom_angstrom": 2.8, "bonds": "O at 1.94, O at 1.96, O at 1.96, O at 2.06, O at 2.08, O at 2.16 Å"}], "other_minima": [{"uncorrected_energy_over_this_in_hse06_ev": 0.02, "unpaired_electrons": 4}, {"uncorrected_energy_over_this_in_hse06_ev": 0.12, "unpaired_electrons": 4}, {"uncorrected_energy_over_this_in_hse06_ev": 0.12, "unpaired_electrons": 2}], "unpaired_electrons_tried_in_either_method": [0, 2, 4], "starts": {"HSE06": 7, "r²SCAN": 30}, "largest_force_ev_per_angstrom": 0.032, "relaxed_positions_of_atoms_that_moved_over_0.15_angstrom": {"O5": [6.42, 1.18, 1.34], "O14": [10.25, 5.15, 1.87], "O17": [10.38, 3.62, 10.88], "O28": [9.72, 5.99, 9.54], "O32": [8.12, 3.68, 2.42], "O34": [9.44, 1.43, 1.82], "O39": [1.71, 5.32, 9.37], "O51": [6.44, 6.13, 4.92], "O55": [8.06, 7.48, 1.96], "O67": [8.51, 7.88, 5.46], "Ti78": [5.38, 0.28, 0.14], "Ti104": [6.39, 3.07, 1.78], "Fe109": [8.09, 5.53, 2.05]}}]}